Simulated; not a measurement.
{"formula": "MoFe2P12", "space_group": "Pbcn", "property": "point defect", "of": {"defect": "S on P's site", "site": ["P", "8d", 0.2025, 0.0315, 0.5002]}, "method": {"name": "r²SCAN supercell at one k-point, searched from several starting structures in PBEsol, corrected for its size, and set against HSE06's band edges", "program": "VASP 6.6.1, with our DFT code for the band edges and the permittivity, and pydefect 0.10.1 for the correction"}, "notes": ["Only the nearest neighbours are listed, so longer bonds may be left out. HSE06 may make the gap of a non-magnetic compound of Fe far too wide, as it does pyrite's by over 1 eV, so levels may lie nearer one edge or both than is given. The edges' error also passes into the formation energies of charged states, and of those with a shallow or localised carrier.", "The remaining notes are on the crystal's structure and ground state.", "r²SCAN puts the magnetic metals Cr, Fe and Co too low in energy beside many of their compounds, so one that has been made can seem unstable, most of all where that element is among its competing phases."], "caution": "Some of these results are doubtful; see the notes after them.", "values": {"host_band_gap_eV": 0.64, "stable_charges": [1, 0], "further_charges_may_be_stable": true, "transition_levels": [{"charges": "+1/0", "above_valence_band_eV": 0.62, "below_conduction_band_eV": 0.02, "kind": "shallow donor"}], "formation_energy_with_fermi_level_at_valence_band_top_eV": {"+1": 0.27, "0": 0.89}, "formation_energy_with_fermi_level_in_mid_gap_eV": 0.59, "growth_for_these_energies": {"favours_the_defect": "most", "chemical_potentials_from_elements_at_0_K_eV": {"S": -0.47, "P": 0.0}, "in_equilibrium_with": ["elemental P", "solid MoP₄ from the Materials Project", "solid MoS₂ from the Materials Project"]}}, "structure": {"cell": {"a": 13.734, "b": 5.676, "c": 11.102}, "sites": [["Mo", "4c", 0, 0.1001, 0.25], ["Fe", "8d", 0.1505, 0.3961, 0.5417], ["P", "8d", 0.0081, 0.2461, 0.6012], ["P", "8d", 0.0872, 0.4381, 0.3559], ["P", "8d", 0.0917, 0.235, 0.0609], ["P", "8d", 0.1686, 0.016, 0.8044], ["P", "8d", 0.1893, 0.3807, 0.7295], ["P", "8d", 0.2025, 0.0315, 0.5002]], "relaxed_in": "r²SCAN", "starting_structure": "a measured one from the Crystallography Open Database"}, "ground_state": {"method": "r²SCAN", "program": "our DFT code", "energy_above_hull_meV_per_atom": 3, "magnetic_order": "none"}, "notes_on_the_results": {"notes": ["Charges from +1 to −1 were calculated, in a supercell of 120 atoms whose images lie 11.4 Å apart. There, at one mean-value k-point, away from Γ, VASP relaxed twelve defect structures with PBEsol, and then, with r²SCAN, the best at each charge that the defect held. A relaxation stops, often at its first step in the second functional, once it is predicted to gain under 4 meV more in the first or 8 meV in the second, and that gain is counted. One that runs out of steps may have up to 50 meV left. The size correction (after Kumagai and Oba) uses a static permittivity of 23 to 24 by axis, from our DFT code's perturbation theory with r²SCAN. That functional gives this crystal a direct gap of only 0.53 eV, so the permittivity is a rough one, from a coarse k-mesh that avoids the points of high symmetry. Of three sites it is on the one that is lowest at a charge of +1, by 0.02 and 0.46 eV in PBEsol. Its other charges were started only there, and on another site its levels may differ. Of the six sites that P has, only three were calculated.", "Aligned by the mean electrostatic potential, HSE06's valence-band top lies 0.47 eV below r²SCAN's, and its conduction-band bottom 0.06 eV above r²SCAN's, whose gap is 0.10 eV with the supercell's settings. Unless it is said below, a deep level stays put while those edges move, so its depth changes by that edge's shift.", "The level (+1/0) is shallow: no deeper state of its electron was found by a search that began in PBEsol, and a hydrogen-like model with a calculated band mass of 0.61 free-electron masses binds it by roughly 0.015 eV.", "At a charge of +1, it has 2 Fe at 2.20 to 2.23 Å and 2 P at 2.25 to 2.29 Å, where P had 2 Fe at 2.21 to 2.24 Å and 2 P at 2.24 Å.", "These energies put the crystal 3 meV per atom above its competing phases of other formulas, which is within the functional's error, so it is taken as level with them, which narrows the chemical potentials' range or fixes them.", "This method can miss carriers that trap themselves on low-spin Co in its oxides, so it may miss one on Fe here, and a shallow level may in truth be deep. At a charge of −1 the extra electrons spread widely from each of the search's usual starting structures that settled in PBEsol, whose conduction band lies too low. So four distorted starting structures were relaxed again at a k-point where that band lies 0.35 eV higher. None gave a settled structure with those electrons localised in the gap. A DX centre isn't ruled out.", "The remaining notes are on the crystal's structure and ground state.", "In r²SCAN, a gap as narrow as this crystal's is often half the real one, or less."], "on_the_method": {"known_error": "Twenty donors' levels were 0.15 eV from measured ones on average, but the seven deeper than 0.1 eV were 0.4 off and the worst 1.4; formation energies were 0.5 eV off for Schottky and Frenkel pairs, nearly all in halides, and a like calculation of neutral oxygen vacancies was 0.8 eV off."}}, "run_times": {"this_property": ["Our DFT code, r²SCAN single point (60 atoms, 12 k-points): 29 s on 4 vCPUs (AMD EPYC).", "Our DFT code, HSE06 single point with band energies (60 atoms, 8 k-points, bands at 2 k-points): 6.2 min on 32 vCPUs (AMD EPYC).", "Our DFT code, r²SCAN single point with band energies (60 atoms, 45 k-points, bands at 4 k-points): 18 s on 16 vCPUs (AMD EPYC).", "Our DFT code, r²SCAN DFPT permittivity and Born charges with their ground state (60 atoms, 12 k-points): 30 min on 16 vCPUs (AMD EPYC).", "Our DFT code, r²SCAN DFPT Γ-point phonons with their ground state (60 atoms, 12 k-points): 11 h on 16 vCPUs (AMD EPYC).", "pydefect, finite-size charge corrections, 11 runs: 2 to 3 s each on 4 vCPUs (AMD EPYC), summing to 26 s.", "Its runs, timed or not, include those on the perfect crystal, and any on an element, but not those behind its hull of competing phases."]}}